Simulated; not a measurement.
{"title": "Cl* + H* → HCl(g), at neighbouring atoms of two dimers in one row (Ge–Cl and Sn–H) on otherwise H-covered Ge(001)-2×1", "sort": "recombinative desorption", "process": "epitaxy on Ge from the vapour, or its doping, pretreatment or contamination", "equation": "Cl* + H* → HCl(g)", "surface": "H-covered Ge(001)-2×1: rows of dimers, eight to a cell. Each dangling bond bears H, except at the reacting site. The site is neighbouring atoms of two dimers in one row (Ge and Sn), of which the first bears Cl and the second H. In the equation, * marks a group on the surface.", "series": [{"series": "recombinative desorption, as the site's atoms change (reaction: Cl* + H* → HCl(g); crystal: Ge; face: (001)-2×1; cover of the other sites: H; site: neighbouring atoms of two dimers in one row)", "what_changes": "the site's atoms", "here": "at neighbouring atoms of two dimers in one row (Ge–Cl and Sn–H)"}, {"series": "recombinative desorption, as the reaction changes (crystal: Ge; face: (001)-2×1; cover of the other sites: H; site: neighbouring atoms of two dimers in one row; site's atoms: Ge and Sn)", "what_changes": "the reaction", "here": "Cl* + H* → HCl(g), at neighbouring atoms of two dimers in one row (Ge–Cl and Sn–H)"}, {"series": "recombinative desorption, as the site changes (reaction: Cl* + H* → HCl(g); crystal: Ge; face: (001)-2×1; cover of the other sites: H; site's atoms: Ge and Sn)", "what_changes": "the site", "here": "at neighbouring atoms of two dimers in one row (Ge–Cl and Sn–H)"}, {"series": "recombinative desorption, as the cover of the other sites changes (reaction: Cl* + H* → HCl(g); crystal: Ge; face: (001)-2×1; at neighbouring atoms of two dimers in one row (Ge–Cl and Sn–H))", "what_changes": "the cover of the other sites", "here": "H"}], "method": {"slab": "The slab has 7 atomic layers, and was built at the bulk's r²SCAN+rVV10 lattice constants. Its lowest two layers are held, as is the underside's ending of H. The top's reconstruction and cover were chosen, and weren't tested against others. For this record DFT relaxed all but the 64 held atoms of the slab's 160 (SnGe₁₁₁H₄₇Cl), in a periodic cell of 16.00 by 16.00 Å at 90° (2.56 nm²) that is 25 Å high.", "dft": "Plane-wave PAW DFT in our DFT code, with a cutoff of 510 eV (around which the plane waves fade out), the single k-point (0.25, 0.25), Gaussian smearing of 0.02 eV and a dipole correction. Each gas is one molecule in a box, at the same cutoff. Structures were converged on r²SCAN+rVV10's own forces, to 0.03 eV/Å unless a doubt says otherwise, by our optimiser, in which a learned potential only chooses the next point. Each energy is then a single point with a search for lower electronic states, magnetic ones included. The values in HSE06-D3(BJ), rev-vdW-DF2 and RPBE are such single points on r²SCAN+rVV10's structures, and not those methods' own minima or saddles. RPBE has no dispersion term, so can put a state that dispersion binds, as it does a large adsorbed molecule, far too high.", "search": "Paths were searched with the potential PET-MAD (PET-MAD-S 1.6, learned from r²SCAN without spin), with D3(BJ) added. From 1 choice of reacting atoms it relaxed 283 poses with the bonds half made, tried to climb from 1 of them to saddles, and drove the bonds from 30 other starts, and found 31 paths, repeats included. One of the lowest paths was then tried in DFT. A path, or another reaction altogether, may exist.", "zero_point_terms": "They are harmonic, from the vibrations of 11 atoms at and around the reacting bonds, with all the others held. Each is for r²SCAN+rVV10's own states, and needn't suit a method whose value is between others."}, "known_errors": ["This sort of step missed our check against measurements. Against 6 measured barriers to the desorption of H₂ from Si, Ge and diamond, and of HCl and HBr from Ge, with zero-point terms added and the lowest of our mechanisms for each, r²SCAN+rVV10 was off by 0.33 eV on average (15% of their mean size), and too high in 4. On the same structures the error was 0.34 eV (15%) in HSE06-D3(BJ), 0.43 eV (19%) in rev-vdW-DF2, 0.49 eV (21%) in RPBE. Of 8 differences over 0.3 eV between those cases, r²SCAN+rVV10 had the right sign in 8, and was off by 0.63 eV (39%) on average. Most of the references rest on desorption peaks with an assumed prefactor, and are uncertain by about 15%. The largest misses, on diamond, are each for one mechanism. ", "In 94 random steps of this kind, a second search with two to four times the tries found a path more than 0.1 eV lower, or one with no barrier, in 6, where barriers averaged 1.0 eV. Six slower ones hadn't ended, and neither search can find a mechanism that wasn't among its routes.", "On our structures, mostly of non-metals, VASP's single points repeated 133 of r²SCAN+rVV10's barriers to 0.008 eV on average (1% of their mean size), and 159 reaction energies to 0.012 eV (1%). A finer k-mesh moved such values by under 0.01 eV on average (under 1%), and by 0.17 eV at most.", "Energies are electronic ones, extrapolated to no smearing, with no zero-point, thermal or entropy terms and no spin–orbit coupling. They hold for this slab and coverage, and the slab's size wasn't varied for this case."], "reacting_bonds": {"where_the_product's_search_began": "the two groups join and leave", "bonds_to_form": ["Cl160–H159"], "bonds_to_break": ["Sn15–H159"], "bonds_free_to_break_or_stay": ["Ge11–Cl160"]}, "outcome": "No path for this step was found, so the barrier is unknown. One search ended thus: “The path has a hump, at which no saddle was found.” The product is the lowest that a separate search with the potential found, relaxed by DFT.", "values": [{"quantity": "barrier", "definition": "No path was found.", "eV": null}, {"quantity": "reaction energy", "definition": "The energy of the products apart less that of the surface before the step. It's negative where the step releases energy. The surface after is the lowest of 3 relaxed forms.", "eV": {"r²SCAN+rVV10": 1.94, "HSE06-D3(BJ)": 1.95, "rev-vdW-DF2": 1.52, "RPBE": 1.24}, "agreement": "The slab's 3 methods with dispersion agree on the sign, and span 0.43 eV, or 22% of r²SCAN+rVV10's value. RPBE, without dispersion, has the same sign as r²SCAN+rVV10.", "zero_point_term_to_add_eV": {"r²SCAN+rVV10": -0.04}}], "states": {"about": "All of these are r²SCAN+rVV10's, unless a key names another method. An atom's number is its place in the cell, and a bonded neighbour is any atom within about 1.3 times the sum of the covalent radii, which at a saddle can be a mere contact. Energies count from the surface before the step, with any arriving gas far away. Stiff vibrations are the harmonic ones above 1300 cm⁻¹, of the atoms around the reacting bonds alone. Bader's charges are left out where their basins were doubtful, and on a slab with covalent bonds between like atoms, where their signs can mislead. Löwdin's are on another scale, and are too positive by the electrons that their orbitals miss, as their mean shows. A slab's gap and edges are those of the whole thin slab at its k-points, surface states and underside included, so they aren't the material's own. Those points omit Γ, so they can overstate even the slab's gap, and serve only to compare states. Where a molecule has no bound empty level, its LUMO is a state of its box. The dipole is the whole cell's, and is positive where its positive end is on top.", "in_order": [{"state": "the surface before the step", "is": "a minimum", "energy_eV": 0.0, "lengths_Å": {"Cl160–H159": 4.04, "Sn15–H159": 1.72, "Ge11–Cl160": 2.2}, "stiff_vibrations_per_cm": [1867, 2055, 2062], "bonded_neighbours_Å": {"Ge11": "Cl160 2.20, Ge23 2.43, Ge27 2.44, Ge12 2.51", "Sn15": "H159 1.72, Ge27 2.61, Ge31 2.62, Ge16 2.67", "H159": "Sn15 1.72", "Cl160": "Ge11 2.20"}, "loewdin_charges_e": {"Ge11": 0.31, "Sn15": 0.35, "H159": -0.06, "Cl160": -0.28, "mean of all atoms": 0.03}, "gap_eV": {"r²SCAN+rVV10": 1.78, "HSE06-D3(BJ)": 2.17}, "band_edges_from_the_vacuum_eV": {"r²SCAN+rVV10": {"highest_filled": -5.26, "lowest_empty": -3.48}, "HSE06-D3(BJ)": {"highest_filled": -5.44, "lowest_empty": -3.27}}, "dipole_e_Å": -0.02}, {"state": "the surface after the step", "is": "a minimum", "stiff_vibrations_per_cm": [2020, 2049], "bonded_neighbours_Å": {"Ge11": "Ge27 2.40, Ge23 2.41, Ge12 2.51", "Sn15": "Ge31 2.71, Ge27 2.71, Ge16 2.77"}, "loewdin_charges_e": {"Ge11": 0.2, "Sn15": 0.08, "mean of all atoms": 0.03}, "gap_eV": {"r²SCAN+rVV10": 0.89, "HSE06-D3(BJ)": 1.24}, "band_edges_from_the_vacuum_eV": {"r²SCAN+rVV10": {"highest_filled": -5.06, "lowest_empty": -4.18}, "HSE06-D3(BJ)": {"highest_filled": -5.2, "lowest_empty": -3.97}}, "dipole_e_Å": 0.15}, {"state": "the leaving gas", "is": "a molecule of HCl", "lengths_Å": {"Cl160–H159": 1.28}, "stiff_vibrations_per_cm": [2976], "bonded_neighbours_Å": {"H159": "Cl160 1.28", "Cl160": "H159 1.28"}, "loewdin_charges_e": {"H159": 0.28, "Cl160": -0.19, "mean of all atoms": 0.05}, "homo_lumo_gap_eV": {"r²SCAN+rVV10": 7.77, "HSE06-D3(BJ)": 8.29}}]}, "structures": {"about": "Positions in Å of the reacting groups and the atoms that hold them, with the vacuum along +z. The slab is periodic in its plane, so two bonded atoms may be printed a cell apart. The minima and saddles are r²SCAN+rVV10's.", "the surface before the step": "Ge11 8.77 7.96 15.26; Ge12 11.28 7.99 15.33; Sn15 8.73 12.00 15.56; Ge16 11.39 12.00 15.40; Ge23 8.11 5.95 14.05; Ge27 8.08 9.96 14.07; Ge31 8.09 14.06 14.08; H159 8.11 12.01 17.16; Cl160 8.00 7.97 17.31", "the surface after the step": "Ge11 8.85 8.05 14.88; Ge12 11.32 8.02 15.27; Sn15 8.59 12.04 16.04; Ge16 11.30 12.03 15.46; Ge23 8.08 5.93 14.03; Ge27 8.06 10.19 14.13; Ge31 8.12 13.93 14.15"}, "run_times": ["relaxations with the learned potential PET-MAD and D3(BJ) (160 atoms): 42 s on 8 vCPUs (AMD EPYC).", "search for the step's paths with the learned potential PET-MAD and D3(BJ), 2 runs (160 atoms): 700 to 2,293 s each on 16 vCPUs (AMD EPYC, Intel Xeon).", "r²SCAN+rVV10 relaxation in our DFT code, with the learned potential PET-MAD choosing the steps, 7 runs (158 to 160 atoms): 166 to 1,274 s each on 16 vCPUs (AMD EPYC, Intel Xeon).", "r²SCAN+rVV10 single point in our DFT code, with a search for lower electronic states, 6 runs (158 to 160 atoms): 315 to 1,644 s each on 16 vCPUs (AMD EPYC, Intel Xeon).", "r²SCAN+rVV10 search for saddles and their ends in our DFT code, with the learned potential PET-MAD choosing the steps, 2 runs (160 atoms): 13,961 to 18,314 s each on 16 vCPUs (AMD EPYC, Intel Xeon).", "search for the lowest product with the learned potential PET-MAD and D3(BJ) (160 atoms): 87 s on 16 vCPUs (Intel Xeon).", "r²SCAN+rVV10 relaxation of a molecule in our DFT code, with the learned potential PET-MAD choosing the steps (2 atoms): 19 s on 8 vCPUs (Intel Xeon).", "r²SCAN+rVV10 single point of a molecule in our DFT code, with a search for lower electronic states (2 atoms): 23 s on 8 vCPUs (AMD EPYC 9755).", "rev-vdW-DF2 single point of a molecule in our DFT code, with a search for lower electronic states (2 atoms): 15 s on 8 vCPUs (Intel Xeon).", "RPBE single point of a molecule in our DFT code, with a search for lower electronic states (2 atoms): 9 s on 8 vCPUs (Intel Xeon).", "HSE06-D3(BJ) single point of a molecule in our DFT code, with a search for lower electronic states (2 atoms): 13 s on 8 vCPUs (Intel Xeon).", "rev-vdW-DF2 single point in our DFT code, with a search for lower electronic states, 2 runs (158 to 160 atoms): 240 to 363 s each on 16 vCPUs (Intel Xeon, Intel Xeon 6975P-C).", "RPBE single point in our DFT code, with a search for lower electronic states, 2 runs (158 to 160 atoms): 190 to 253 s each on 16 vCPUs (AMD EPYC, AMD EPYC 9755).", "HSE06-D3(BJ) single point in our DFT code, with a search for lower electronic states, 2 runs (158 to 160 atoms): 40 to 41 s each on one H100.", "r²SCAN+rVV10 force constants by finite differences in our DFT code, 2 runs (158 to 160 atoms): 1,516 to 3,868 s each on 16 vCPUs (AMD EPYC, Intel Xeon).", "r²SCAN+rVV10 force constants by finite differences in our DFT code (2 atoms): 37 s on 8 vCPUs (Intel Xeon)."]}